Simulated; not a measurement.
{"material": "Mn₂Ga₅ on GaN(0001)", "family": "contacts to nitride semiconductors", "design": {"semiconductor": "GaN", "face": "(0001)", "contact": "Mn2Ga5"}, "method": "Our DFT code. The contact is strained by up to 7% to fit the semiconductor's face, in up to eight orientations. For each, the learned potential PET-MAD searches where the two crystals end and how their outer atoms lie. Cells are ranked by its interface energy plus its energy for straining 1 nm of the contact. The lowest four, of those within 0.4 J/m² of the lowest, are relaxed in r²SCAN with PAW at 480 eV. Each alternates semiconductor and contact, with no vacuum and two interfaces, which are searched separately. Unless the face is polar, its barrier is the mean of the two. The electrostatic potential in the semiconductor's middle places the bulk's HSE06 band edges against r²SCAN's Fermi level, and the result is the mean over the cells. A cell's k-mesh is shifted to leave out the zone's centre and its other high-symmetry points, so that r²SCAN's narrow gap holds the Fermi level back less. VASP supplied the edges' small steps from the k-mesh to the true extrema, and the valence edge's rise by spin–orbit coupling.", "check_against_measurements": {"summary": "This method failed its comparison with measurements on such contacts. Against published electron barriers of 13 contacts on GaN and AlN, it was 1.16 eV off (root mean square), though studies of n-type and p-type layers differ by more than that among themselves. Within one study, the difference between two contacts was 1.00 eV off, which is worse than the 0.42 eV of predicting none. AlGaN₂, BN, most compounds and interface energies are unchecked. That comparison came before the search was made to favour stoichiometric faces, and a rerun of most of its cases was still worse than predicting none. The calculated gaps of GaN and AlN are 3.15 and 5.61 eV, against a measured 3.43 (Liu et al., MRS Proceedings) and 6.02 (Physical Review B 82, 075208, 2010). So these values are this method's, and aren't known to be a real contact's.", "properties": {}}, "no_result": "1 of its 1 cells gave no result, as their electrons didn't reach self-consistency, their distances or energies were impossible, or their runs were lost.", "run_times": ["structure search with the learned potential PET-MAD (220 atoms): 1,291 s on 16 vCPUs (AMD EPYC)."]}